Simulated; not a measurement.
{"material": "Au(111) on CaCO₃(10−14) (calcite structure)", "family": "metal films on oxides and halides", "design": {"metal": "Au(111)", "substrate": "CaCO3(10-14)"}, "interface": "Au(111) on CaCO₃(10−14) (calcite structure)", "metal_structure": "fcc", "model": "A clean film on a clean face, at 0 K. It is strained to a common cell with at least six of its atoms to a layer, and never to a smaller one or a multiple of that, even where the two lattices match, so it usually meets the face at many different sites. The work of adhesion is the work to part them, or twice the metal's surface energy if that is less. The contact angle follows from it by the Young–Dupré equation.", "method": "r²SCAN+rVV10 with PAW at 450 eV, in the DFT code. The learned potential PET-MAD searched for the face's reconstruction and the film's placing, and DFT relaxed the lowest that it found, with the ceramic's lower half held and the film's outer layers rigid. There is no dipole correction. Each material's crystal and surface energy, and an insulator's band edges, were calculated once beforehand, and aren't among this design's timed runs.", "check_against_measurements": {"summary": "The work of adhesion was compared with published wetting, mostly read at second hand (Harding 1970, Ogino 1973, Li 1992, Gladkikh 2015, and others). Nearly all is of liquid drops, whose works were divided by 0.78, the median ratio of the liquids' measured tensions to the calculated surface energies. On 46 pairs, changes were 0.73 J/m² off, against 0.84 for predicting none, but changes of substrate alone were no better than predicting none, and Fe, Co and Ni on silica came out about 1 J/m² too low. So the least change is supported only for a change of metal. A single contact angle, fitted to all pairs, does better, at 0.60. Pairs that reacted in the laboratory were left out, though some are allowed here, such as Ti on MgO. The angle was not scored, and the height and the barrier are unchecked. Three pairs that were found later, on Y₂O₃ and BaTiO₃, were missed by 0.4 to 0.6 J/m², and leave those figures nearly as they are. Only 16 of the listed crystals were compared, so the rest are unchecked, as are films of Sb, Bi and compounds.", "properties": {"work of adhesion": {"bar": "missed, with an error in a change of 0.73 J/m² where at most 0.45 was allowed, and 73% of signs right where 80% were needed", "least_change_taken_as_resolved": "0.8 J/m²"}}, "failed": {"a work of adhesion's change between two substrates": "an error in a change of 0.68 J/m², against a bar of 0.45 and 0.60 for predicting no change"}}, "work_of_adhesion_J_per_m2": 0.52, "work_to_part_J_per_m2": 0.52, "work_to_part_before_sides_relax_J_per_m2": 0.54, "work_to_part_by_PET_MAD_J_per_m2": 0.16, "given_back_as_sides_relax_J_per_m2": {"film": 0.0, "ceramic": 0.02}, "contact_angle_degrees": 125, "metal_surface_energy_J_per_m2": 1.22, "ceramic_surface_energy_mean_of_both_faces_J_per_m2": 0.64, "first_layer_above_highest_ceramic_atom_angstrom": 2.56, "first_layer_to_nearest_ceramic_atom": {"Au–O": {"least_angstrom": 2.57, "mean_angstrom": 3.16, "film_atoms": 11, "film_atoms_near_the_least": 3, "near_means_within_angstrom": 0.35}, "Au–Ca": {"least_angstrom": 3.38, "mean_angstrom": 3.77, "film_atoms": 11, "film_atoms_near_the_least": 7, "near_means_within_angstrom": 0.35}, "Au–C": {"least_angstrom": 3.37, "mean_angstrom": 3.76, "film_atoms": 11, "film_atoms_near_the_least": 5, "near_means_within_angstrom": 0.35}}, "in_the_top_angstrom_of_a_cell_of_the_bare_face": "4 O, 2 C and 2 Ca", "area_angstrom2": 80.3, "film_principal_strains": [0.0559, -0.0506], "angle_as_laid_between_film_shortest_in_plane_bond_and_face_shortest_repeat_degrees": 15.0, "k_mesh": [3, 3, 1], "electron_barrier_with_HSE06_edges_eV": 4.4, "ceramic_HSE06_gap_on_its_mesh_eV": 7.19, "barrier_range_over_the_middle_atoms_eV": 0.23, "barrier_definition": "The bulk's HSE06 conduction edge, lined up on the electrostatic potential at the slab's middle atoms, less the slab's r²SCAN+rVV10 Fermi level. The range is the span of those atoms' line-ups. That span is between single sites of a thin, relaxed slab, and isn't the mean's error. In 173 test designs the innermost atoms alone moved the mean by at most about 0.25 eV.", "bulk_HSE06_and_r2SCAN_edges_seconds_on_16_CPUs": 52, "crystals": ["CaCO₃ is indexed in R-3c, with a = 4.994 Å, c = 16.799 Å, as DFT relaxed it. It started from the Crystallography Open Database's entry 9000965, which PET-MAD relaxed first."], "structure_relaxed_by_PET_MAD": {"cell_angstrom": [[-6.827, -4.242, 0.0], [5.271, -8.483, 0.0], [0.0, 0.0, 28.272]], "elements": ["O", "O", "O", "O", "Ca", "Ca", "C", "C", "C", "C", "O", "O", "Ca", "Ca", "O", "O", "O", "O", "O", "O", "O", "O", "O", "O", "Ca", "Ca", "C", "C", "C", "C", "O", "O", "Ca", "Ca", "O", "O", "O", "O", "O", "O", "O", "O", "O", "O", "Ca", "Ca", "C", "C", "C", "C", "O", "O", "Ca", "Ca", "O", "O", "O", "O", "O", "O", "Au", "Au", "Au", "Au", "Au", "Au", "Au", "Au", "Au", "Au", "Au", "Au", "Au", "Au", "Au", "Au", "Au", "Au", "Au", "Au", "Au", "Au", "Au", "Au", "Au", "Au", "Au", "Au", "Au", "Au", "Au", "Au", "Au", "Au", "Au", "Au", "Au", "Au", "Au", "Au", "Au", "Au", "Au", "Au"], "positions_angstrom": [[-3.015, -3.87, 5.501], [-0.38, -8.112, 5.501], [1.241, -3.108, 5.5], [3.876, -7.35, 5.5], [-2.414, -7.395, 6.257], [-5.049, -3.153, 6.257], [-5.363, -6.307, 6.18], [-2.728, -10.549, 6.18], [-1.981, -4.134, 6.18], [0.654, -8.376, 6.18], [-6.123, -5.259, 6.097], [-3.488, -9.5, 6.097], [0.985, -5.25, 6.256], [3.62, -9.492, 6.256], [-1.379, -5.281, 6.095], [1.256, -9.523, 6.095], [-4.334, -6.256, 6.98], [-1.699, -10.497, 6.98], [-1.476, -3.235, 6.979], [1.159, -7.477, 6.979], [0.991, -4.506, 8.45], [3.626, -8.748, 8.45], [-4.381, -3.479, 8.451], [-1.745, -7.721, 8.451], [-1.018, -3.572, 9.227], [1.618, -7.813, 9.227], [-1.407, -6.753, 9.227], [-4.042, -2.511, 9.227], [2.007, -4.632, 9.227], [-0.628, -0.39, 9.227], [-2.085, -5.661, 9.227], [0.55, -9.902, 9.227], [-4.431, -5.692, 9.227], [-1.796, -9.934, 9.227], [0.05, -1.483, 9.227], [2.686, -5.724, 9.227], [-3.028, -2.624, 10.01], [-0.408, -6.888, 10.022], [-4.47, -7.919, 10.014], [-1.862, -12.153, 10.008], [-4.539, -4.924, 11.457], [-1.942, -9.808, 11.565], [-0.461, -3.882, 11.484], [1.868, -8.091, 11.483], [-3.656, -8.268, 12.285], [-1.217, -12.335, 12.239], [0.057, -2.944, 12.22], [2.443, -7.308, 12.333], [-3.497, -4.997, 12.215], [-0.936, -9.417, 12.296], [-0.559, -1.811, 12.304], [2.002, -6.113, 12.491], [-0.401, -6.089, 12.26], [-2.92, -1.802, 12.284], [-2.784, -6.073, 12.225], [0.005, -10.26, 12.519], [1.134, -3.162, 12.857], [3.417, -7.79, 13.018], [-3.178, -4.0, 12.953], [-0.978, -8.248, 12.793], [-0.339, -4.711, 15.551], [-5.179, -6.615, 15.537], [-3.145, -4.308, 15.535], [0.468, -7.382, 15.593], [2.48, -5.065, 15.578], [-2.365, -7.023, 15.562], [1.288, -10.078, 15.595], [3.297, -7.776, 15.591], [-1.535, -9.719, 15.614], [4.104, -10.487, 15.588], [-0.701, -12.403, 15.577], [-1.899, -5.387, 17.982], [0.113, -3.072, 17.998], [-4.708, -5.008, 17.972], [-1.081, -8.082, 18.016], [0.919, -5.769, 18.009], [-3.902, -7.704, 17.995], [-0.26, -10.788, 18.02], [1.748, -8.472, 18.002], [-3.09, -10.41, 18.008], [2.556, -11.188, 17.994], [4.564, -8.862, 18.002], [-3.464, -6.069, 20.404], [-1.46, -3.756, 20.404], [0.543, -1.442, 20.404], [-2.647, -8.768, 20.404], [-0.644, -6.455, 20.404], [1.36, -4.141, 20.404], [-1.83, -11.468, 20.404], [0.173, -9.154, 20.404], [2.177, -6.84, 20.404], [0.99, -11.853, 20.404], [2.993, -9.54, 20.404], [-0.248, -4.784, 22.772], [-5.072, -6.712, 22.772], [-3.068, -4.398, 22.772], [0.569, -7.483, 22.772], [2.572, -5.17, 22.772], [-2.252, -7.098, 22.772], [1.385, -10.182, 22.772], [3.389, -7.869, 22.772], [-1.435, -9.797, 22.772], [4.206, -10.568, 22.772], [-0.618, -12.496, 22.772]]}, "structure_relaxed_by_DFT": {"cell_angstrom": [[-6.827, -4.242, 0.0], [5.271, -8.483, 0.0], [0.0, 0.0, 28.272]], "elements": ["O", "O", "O", "O", "Ca", "Ca", "C", "C", "C", "C", "O", "O", "Ca", "Ca", "O", "O", "O", "O", "O", "O", "O", "O", "O", "O", "Ca", "Ca", "C", "C", "C", "C", "O", "O", "Ca", "Ca", "O", "O", "O", "O", "O", "O", "O", "O", "O", "O", "Ca", "Ca", "C", "C", "C", "C", "O", "O", "Ca", "Ca", "O", "O", "O", "O", "O", "O", "Au", "Au", "Au", "Au", "Au", "Au", "Au", "Au", "Au", "Au", "Au", "Au", "Au", "Au", "Au", "Au", "Au", "Au", "Au", "Au", "Au", "Au", "Au", "Au", "Au", "Au", "Au", "Au", "Au", "Au", "Au", "Au", "Au", "Au", "Au", "Au", "Au", "Au", "Au", "Au", "Au", "Au", "Au", "Au"], "positions_angstrom": [[-3.015, -3.87, 5.501], [-0.38, -8.112, 5.501], [1.241, -3.108, 5.5], [3.876, -7.35, 5.5], [-2.414, -7.395, 6.257], [-5.049, -3.153, 6.257], [-5.363, -6.307, 6.18], [-2.728, -10.549, 6.18], [-1.981, -4.134, 6.18], [0.654, -8.376, 6.18], [-6.123, -5.259, 6.097], [-3.488, -9.5, 6.097], [0.985, -5.25, 6.256], [3.62, -9.492, 6.256], [-1.379, -5.281, 6.095], [1.256, -9.523, 6.095], [-4.334, -6.256, 6.98], [-1.699, -10.497, 6.98], [-1.476, -3.235, 6.979], [1.159, -7.477, 6.979], [0.991, -4.506, 8.45], [3.626, -8.748, 8.45], [-4.381, -3.479, 8.451], [-1.745, -7.721, 8.451], [-1.018, -3.572, 9.227], [1.618, -7.813, 9.227], [-1.407, -6.753, 9.227], [-4.042, -2.511, 9.227], [2.007, -4.632, 9.227], [-0.628, -0.39, 9.227], [-2.085, -5.661, 9.227], [0.55, -9.902, 9.227], [-4.431, -5.692, 9.227], [-1.796, -9.934, 9.227], [0.05, -1.483, 9.227], [2.686, -5.724, 9.227], [-3.027, -2.625, 10.015], [-0.405, -6.888, 10.023], [-4.471, -7.917, 10.018], [-1.865, -12.152, 10.015], [-4.536, -4.944, 11.459], [-1.93, -9.791, 11.561], [-0.453, -3.882, 11.495], [1.838, -8.079, 11.494], [-3.655, -8.258, 12.267], [-1.205, -12.339, 12.237], [0.061, -2.946, 12.238], [2.443, -7.305, 12.336], [-3.497, -4.996, 12.224], [-0.928, -9.408, 12.306], [-0.56, -1.815, 12.325], [2.021, -6.103, 12.504], [-0.386, -6.098, 12.242], [-2.922, -1.796, 12.274], [-2.77, -6.065, 12.244], [0.008, -10.257, 12.532], [1.139, -3.163, 12.877], [3.421, -7.806, 13.002], [-3.199, -3.988, 12.957], [-0.969, -8.241, 12.813], [-0.384, -4.719, 15.557], [-5.23, -6.612, 15.519], [-3.188, -4.309, 15.52], [0.416, -7.387, 15.579], [2.431, -5.068, 15.57], [-2.419, -7.029, 15.561], [1.236, -10.081, 15.584], [3.252, -7.78, 15.568], [-1.586, -9.717, 15.608], [4.049, -10.493, 15.573], [-0.744, -12.398, 15.584], [-1.918, -5.39, 17.937], [0.098, -3.071, 17.938], [-4.718, -5.011, 17.924], [-1.092, -8.084, 17.965], [0.905, -5.769, 17.958], [-3.92, -7.704, 17.948], [-0.277, -10.786, 17.969], [1.735, -8.471, 17.943], [-3.109, -10.414, 17.953], [2.541, -11.188, 17.945], [4.551, -8.863, 17.952], [-3.444, -6.071, 20.274], [-1.441, -3.758, 20.274], [0.563, -1.444, 20.274], [-2.628, -8.77, 20.274], [-0.624, -6.457, 20.274], [1.38, -4.143, 20.274], [-1.811, -11.47, 20.274], [0.193, -9.156, 20.274], [2.196, -6.842, 20.274], [1.01, -11.855, 20.274], [3.013, -9.542, 20.274], [-0.228, -4.786, 22.641], [-5.052, -6.714, 22.641], [-3.049, -4.4, 22.641], [0.588, -7.485, 22.641], [2.592, -5.171, 22.641], [-2.232, -7.1, 22.641], [1.405, -10.184, 22.641], [3.409, -7.871, 22.641], [-1.415, -9.799, 22.641], [4.226, -10.57, 22.641], [-0.598, -12.498, 22.641]]}, "run_times": ["search of a film's placings with PET-MAD (104 atoms): 102 s on 16 vCPUs (AMD EPYC).", "r²SCAN+rVV10 relaxation of a slab, 5 runs (44 to 104 atoms): 42 to 243 s each on 16 vCPUs (AMD EPYC, Intel Xeon).", "r²SCAN+rVV10 levels of a slab (104 atoms): 127 s on 16 vCPUs (AMD EPYC)."]}